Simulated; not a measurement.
{"material": "amorphous SiO₂/largely crystalline HfO₂ with an oxide layer of 75% Ga and 25% Be", "family": "dipole layers between amorphous silica and largely crystalline hafnia", "design": {"dopant": "Be", "codopant": "Ga", "share": 75}, "added_cations_1e14_per_cm2": {"Be": 1.81, "Ga": 5.44}, "method": "Learned potentials made this structure. NEP89 quenched the two films, and PET-MAD relaxed them, and then, with every mass set to 25 u, melted the middle of the stack at 5000 K, held it at 3200 K for 4.5 ps, cooled it to 1400 K in 9 ps and then to 100 K, and relaxed it. r²SCAN at 500 eV (PAW, Γ point, dipole correction) then relaxed it for up to 12 steps, towards 0.12 eV/Å. Atoms tagged 0 stayed where the potentials put them, and those tagged 2 moved as one body. The undoped stacks' and crystalline oxides' values were calculated beforehand in the DFT code, with the same PAW files. A threshold shift is the vacuum step of a blank, which is the same stack with a layer of HfO₂, less this stack's.", "check_against_measurements": "This method missed its check: for six elements, differences between mean shifts were 0.32 V off, where 0.25 was allowed and predicting no change gives 0.44. That supports a large change's direction, and not its size. The other quantities are unchecked. No measured shift was compared for Be. No measured shift was compared for Ga.", "limits": "There is no silicon channel, gate metal or fixed charge, and the layer was put at the interface by hand. The potentials have no explicit long-range electrostatics. PET-MAD's energies favour large dipoles more than r²SCAN's do, so it probably exaggerates differences between layers. The slab's free faces can set its gap. The melt's height is fixed by an assumed volume for each oxide, which the added thickness mostly repeats.", "note": "This is one small glass. Its step scatters from glass to glass by 0.6 to 1.2 V, depending on the layer, so only the mean of many is a prediction. A state's shares are as the DFT code divides it among the atoms, and another division would give other shares.", "zero_of_the_shifts": "The blank only adds HfO₂ to HfO₂, which should shift nothing, yet its vacuum step lies 0.26 ± 0.05 V from that of the stack with no layer, for an unknown cause. So the zero of these shifts is unsure by about that much, and those from the blank were mostly more negative than the measured ones.", "threshold_shift_of_all_cells_V": {"mean": 0.163, "standard_error": 0.08, "cells": 128, "mean_from_the_stack_with_no_layer": 0.428}, "r2SCAN": {"vacuum_step_hafnia_less_silica_eV": -1.543, "slab_gap_eV": 4.389, "highest_filled_state_shares": {"Si": 0.01, "O": 0.95, "Hf": 0.02, "Be": 0.0, "Ga": 0.01}, "lowest_empty_state_shares": {"Si": 0.03, "O": 0.51, "Hf": 0.32, "Be": 0.01, "Ga": 0.14}, "threshold_shift_V": 0.147, "largest_force_left_eV_per_angstrom": 0.042, "dopants": {"Be": {"effective_coordination_number": 3.26, "oxygen_bond_angstrom": 1.58, "share_of_its_oxygens_on_Si": 0.57, "share_of_its_oxygens_on_Hf": 0.71}, "Ga": {"effective_coordination_number": 4.0, "oxygen_bond_angstrom": 1.858, "share_of_its_oxygens_on_Si": 0.52, "share_of_its_oxygens_on_Hf": 0.43}}, "Si_O_Si_bridges": 40, "oxygens_on_one_Si": 16, "O_O_bonds": 0}, "structure_from_the_learned_potentials": {"cell_angstrom": [10.5, 10.5, 28.0], "elements": "Si O O Si O O O O O O O O O O Si O O O O Si O Si O Si O O O Si O O Si O Si Si O O O O O Si O O Si Si Si Si Si O O O O O O Si Si O O O Si Si Si Si O O O O O O Si Si O O O O Hf O O Hf Hf O O Hf O O O O O Hf Hf O O Hf Hf O O Hf O O O O O Hf O O O Hf Hf Hf O O Hf O O O Hf O O O O O O O O Hf O Hf Hf Hf Hf O O O O O O O O Hf Hf Hf Hf O O O O O O Be O Be Ga O O O O O O Ga Ga Ga O Ga Ga", "tags": "1001111100110100100000001010110110011001000101000001100100111100111110012212212222211111122211212111212122211212122211221122112121112212122211111111111111111111111", "positions_angstrom": [[5.0, 5.324, 9.854], [6.033, 1.217, 6.278], [3.886, 8.082, 8.594], [3.858, 3.899, 13.561], [1.069, 3.22, 10.502], [3.136, 8.448, 11.951], [10.273, 0.975, 9.453], [6.213, 4.605, 10.667], [4.447, 2.524, 8.005], [1.002, 2.716, 5.242], [3.082, 3.382, 12.254], [9.039, 3.044, 14.327], [8.086, 0.843, 7.964], [1.39, 7.798, 9.676], [3.244, 1.565, 8.535], [6.092, 9.52, 7.81], [7.394, 8.985, 14.647], [9.304, 9.105, 8.013], [6.905, 5.936, 6.007], [1.547, 9.244, 5.845], [5.449, 5.414, 8.257], [9.769, 4.477, 8.474], [0.288, 3.91, 7.374], [2.596, 6.413, 5.968], [0.686, 1.571, 13.899], [10.462, 9.365, 5.566], [8.554, 9.839, 10.353], [6.982, 0.121, 6.981], [3.18, 5.36, 14.054], [1.298, 3.135, 16.256], [2.14, 1.703, 5.856], [9.922, 7.282, 11.3], [5.854, 8.433, 14.481], [4.805, 9.402, 8.782], [7.857, 9.764, 5.912], [9.201, 3.318, 9.443], [4.958, 9.676, 15.17], [8.753, 5.523, 7.784], [1.642, 5.239, 5.37], [2.678, 3.359, 10.698], [5.622, 3.816, 6.106], [9.032, 7.354, 5.949], [8.516, 5.862, 6.22], [8.504, 10.108, 15.016], [4.952, 2.414, 6.454], [10.189, 2.368, 10.347], [9.152, 8.893, 6.378], [4.192, 6.049, 5.949], [2.104, 0.169, 5.304], [2.278, 7.878, 5.263], [9.487, 4.816, 5.359], [3.08, 1.901, 10.082], [3.571, 4.502, 9.933], [5.515, 5.344, 6.621], [2.284, 7.912, 8.346], [5.17, 9.301, 10.38], [2.138, 6.531, 7.523], [2.01, 1.713, 7.492], [9.067, 10.465, 8.941], [1.995, 9.158, 12.881], [0.618, 6.568, 10.462], [9.673, 1.843, 13.453], [3.814, 0.082, 8.372], [1.738, 9.137, 7.449], [0.105, 5.496, 9.417], [9.588, 2.117, 11.828], [4.815, 6.717, 10.754], [3.004, 0.628, 16.292], [4.686, 8.182, 11.485], [0.465, 4.179, 5.784], [3.65, 2.209, 5.507], [5.563, 8.279, 12.858], [7.305, 10.059, 22.692], [2.057, 3.048, 22.709], [7.571, 8.21, 18.706], [2.057, 10.052, 22.697], [4.5, 6.544, 22.758], [2.365, 8.258, 18.623], [5.929, 3.048, 21.218], [9.744, 3.051, 22.755], [7.304, 3.055, 22.686], [0.684, 10.053, 21.226], [9.746, 6.555, 22.749], [0.412, 1.225, 17.391], [6.358, 4.763, 17.06], [8.926, 8.2, 17.281], [3.563, 6.506, 18.848], [5.046, 3.195, 17.355], [7.669, 4.702, 18.589], [2.057, 6.555, 22.708], [4.5, 3.042, 22.753], [0.686, 3.054, 21.235], [2.412, 4.887, 18.616], [8.699, 10.107, 18.935], [10.069, 4.802, 20.94], [4.898, 9.939, 17.357], [2.093, 8.3, 20.746], [0.958, 9.983, 19.114], [6.141, 10.081, 19.079], [5.436, 4.009, 13.442], [7.341, 8.302, 20.741], [10.202, 6.609, 17.42], [10.068, 8.304, 20.934], [0.981, 6.552, 19.138], [2.096, 4.805, 20.753], [8.599, 8.303, 22.323], [3.349, 1.295, 22.331], [7.461, 1.149, 18.509], [3.43, 10.175, 18.747], [7.343, 4.81, 20.737], [2.109, 1.247, 18.586], [4.5, 10.045, 22.756], [9.923, 6.817, 15.344], [9.746, 10.053, 22.749], [8.596, 1.303, 22.32], [7.34, 1.303, 20.734], [8.658, 2.814, 18.405], [6.233, 6.497, 19.005], [10.068, 1.306, 20.936], [4.813, 1.296, 20.934], [6.187, 3.084, 19.05], [7.993, 5.485, 13.284], [4.818, 4.799, 20.943], [3.349, 8.294, 22.331], [3.803, 4.829, 16.858], [5.033, 6.624, 17.2], [8.596, 4.802, 22.323], [10.094, 9.872, 17.438], [5.93, 10.048, 21.223], [0.946, 3.214, 19.038], [9.305, 4.7, 16.869], [0.964, 8.325, 17.159], [2.093, 1.307, 20.746], [4.816, 8.296, 20.94], [0.686, 4.87, 14.156], [7.306, 6.554, 22.702], [6.214, 8.384, 17.273], [0.687, 6.553, 21.231], [5.935, 6.549, 21.228], [3.352, 4.796, 22.336], [9.255, 4.973, 14.7], [5.825, 1.337, 17.114], [3.442, 2.884, 18.511], [1.438, 5.58, 16.966], [1.66, 5.87, 11.473], [0.781, 9.8, 12.039], [3.422, 2.948, 14.822], [0.139, 8.088, 14.899], [8.334, 0.353, 16.485], [3.53, 10.225, 15.066], [10.313, 3.053, 17.485], [5.502, 7.047, 15.223], [3.714, 8.242, 17.089], [2.643, 10.213, 13.882], [8.754, 6.365, 18.883], [1.337, 7.887, 13.805], [8.666, 0.569, 13.721], [1.932, 1.734, 15.167], [6.638, 4.827, 12.387], [1.648, 6.114, 13.224], [10.022, 9.479, 15.236], [9.874, 9.062, 11.25], [2.178, 4.621, 15.572]]}, "structure_after_r2SCAN": {"cell_angstrom": [10.5, 10.5, 28.0], "elements": "Si O O Si O O O O O O O O O O Si O O O O Si O Si O Si O O O Si O O Si O Si Si O O O O O Si O O Si Si Si Si Si O O O O O O Si Si O O O Si Si Si Si O O O O O O Si Si O O O O Hf O O Hf Hf O O Hf O O O O O Hf Hf O O Hf Hf O O Hf O O O O O Hf O O O Hf Hf Hf O O Hf O O O Hf O O O O O O O O Hf O Hf Hf Hf Hf O O O O O O O O Hf Hf Hf Hf O O O O O O Be O Be Ga O O O O O O Ga Ga Ga O Ga Ga", "tags": "1001111100110100100000001010110110011001000101000001100100111100111110012212212222211111122211212111212122211212122211221122112121112212122211111111111111111111111", "positions_angstrom": [[4.938, 5.245, 9.803], [6.033, 1.217, 6.278], [3.886, 8.082, 8.594], [3.951, 3.73, 13.484], [1.029, 3.195, 10.512], [3.184, 8.403, 11.898], [10.285, 0.964, 9.408], [6.102, 4.433, 10.585], [4.447, 2.524, 8.005], [1.002, 2.716, 5.242], [3.126, 3.314, 12.182], [9.06, 2.828, 14.299], [8.086, 0.843, 7.964], [1.37, 7.798, 9.662], [3.244, 1.565, 8.535], [6.092, 9.52, 7.81], [7.426, 8.762, 14.462], [9.304, 9.105, 8.013], [6.905, 5.936, 6.007], [1.547, 9.244, 5.845], [5.449, 5.414, 8.257], [9.769, 4.477, 8.474], [0.288, 3.91, 7.374], [2.596, 6.413, 5.968], [0.691, 1.44, 13.649], [10.462, 9.365, 5.566], [8.553, 9.839, 10.345], [6.982, 0.121, 6.981], [3.251, 5.17, 13.997], [1.337, 2.835, 16.013], [2.14, 1.703, 5.856], [9.908, 7.221, 11.294], [5.897, 8.201, 14.314], [4.805, 9.402, 8.782], [7.857, 9.764, 5.912], [9.174, 3.31, 9.409], [4.96, 9.42, 14.969], [8.753, 5.523, 7.784], [1.642, 5.239, 5.37], [2.639, 3.328, 10.656], [5.622, 3.816, 6.106], [9.032, 7.354, 5.949], [8.516, 5.862, 6.22], [8.524, 9.895, 14.799], [4.952, 2.414, 6.454], [10.159, 2.348, 10.296], [9.152, 8.893, 6.378], [4.192, 6.049, 5.949], [2.104, 0.169, 5.304], [2.278, 7.878, 5.263], [9.487, 4.816, 5.359], [3.044, 1.863, 10.076], [3.486, 4.465, 9.846], [5.515, 5.344, 6.621], [2.284, 7.912, 8.346], [5.207, 9.262, 10.357], [2.138, 6.531, 7.523], [2.01, 1.713, 7.492], [9.068, 10.458, 8.933], [2.016, 9.057, 12.82], [0.625, 6.557, 10.448], [9.652, 1.693, 13.319], [3.814, 0.082, 8.372], [1.738, 9.137, 7.449], [0.115, 5.472, 9.42], [9.483, 2.082, 11.736], [4.782, 6.633, 10.677], [3.046, 0.41, 16.154], [4.705, 8.094, 11.391], [0.465, 4.179, 5.784], [3.65, 2.209, 5.507], [5.643, 8.1, 12.704], [7.253, 9.767, 22.397], [2.005, 2.756, 22.415], [7.532, 7.93, 18.433], [2.006, 9.76, 22.403], [4.449, 6.253, 22.464], [2.309, 7.961, 18.317], [5.878, 2.756, 20.923], [9.693, 2.76, 22.461], [7.253, 2.763, 22.391], [0.633, 9.761, 20.931], [9.694, 6.263, 22.455], [0.384, 0.951, 17.129], [6.315, 4.448, 16.752], [8.913, 7.929, 17.044], [3.499, 6.235, 18.595], [4.993, 2.888, 17.016], [7.608, 4.397, 18.294], [2.005, 6.263, 22.413], [4.449, 2.751, 22.459], [0.635, 2.762, 20.94], [2.396, 4.58, 18.357], [8.642, 9.834, 18.685], [10.018, 4.51, 20.645], [4.855, 9.656, 17.152], [2.041, 8.008, 20.451], [0.914, 9.654, 18.804], [6.102, 9.804, 18.811], [5.529, 3.836, 13.381], [7.29, 8.01, 20.446], [10.142, 6.31, 17.185], [10.016, 8.012, 20.639], [0.915, 6.324, 18.854], [2.044, 4.513, 20.458], [8.548, 8.011, 22.028], [3.297, 1.003, 22.036], [7.417, 0.884, 18.219], [3.378, 9.853, 18.528], [7.291, 4.518, 20.442], [2.111, 0.964, 18.274], [4.448, 9.753, 22.461], [9.979, 6.6, 15.121], [9.694, 9.761, 22.454], [8.544, 1.011, 22.025], [7.288, 1.011, 20.439], [8.628, 2.534, 18.106], [6.171, 6.196, 18.711], [10.017, 1.014, 20.641], [4.762, 1.004, 20.64], [6.141, 2.791, 18.743], [8.105, 5.256, 13.001], [4.767, 4.507, 20.648], [3.297, 8.003, 22.037], [3.769, 4.558, 16.645], [4.996, 6.334, 16.939], [8.545, 4.51, 22.028], [10.046, 9.62, 17.208], [5.879, 9.757, 20.929], [0.904, 2.944, 18.744], [9.294, 4.443, 16.614], [0.942, 8.057, 16.735], [2.041, 1.016, 20.451], [4.765, 8.004, 20.646], [0.762, 4.668, 13.93], [7.255, 6.262, 22.407], [6.176, 8.109, 17.021], [0.636, 6.261, 20.936], [5.884, 6.257, 20.934], [3.3, 4.504, 22.041], [9.323, 4.795, 14.45], [5.787, 1.031, 16.84], [3.421, 2.592, 18.241], [1.406, 5.312, 16.74], [1.71, 5.867, 11.418], [0.786, 9.654, 11.99], [3.551, 2.676, 14.68], [0.349, 7.918, 15.035], [8.305, 0.132, 16.263], [3.599, 10.072, 14.897], [10.287, 2.768, 17.18], [5.547, 6.783, 14.99], [3.678, 7.953, 16.814], [2.652, 10.208, 13.761], [8.672, 6.072, 18.613], [1.504, 7.782, 13.813], [8.686, 0.37, 13.516], [1.989, 1.459, 14.874], [6.669, 4.624, 12.246], [1.754, 6.026, 13.17], [10.033, 9.288, 15.045], [9.808, 8.996, 11.266], [2.135, 4.358, 15.362]]}, "run_times": ["melt and quench of 2 cells with the learned potential PET-MAD, 64 runs (163 atoms): 2,956 to 6,486 s each on 4 vCPUs (AMD EPYC).", "r²SCAN relaxation, 128 runs (163 atoms): 114 to 1,093 s each on 16 vCPUs (AMD EPYC, Intel Xeon).", "HSE06 single point, 4 runs (163 atoms): 380 to 1,127 s each on 16 vCPUs (AMD EPYC, Intel Xeon)."]}